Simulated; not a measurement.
{"series": "exchange with a surface group, as the reaction changes (crystal: GaP; face: (001)-2×4 with mixed dimers; cover of the other sites: none; other atom's group: H; at a surface Ga atom)", "what_changes": "the reaction", "about": "These values are gathered from the members' own records, and the series may have further members that aren't given here. A pair of members is compared in the methods that have both. The methods disagree on it if two put it in opposite orders, each by more than any stated margin, and it's otherwise too close to tell if one is within that margin. Signs are counted likewise. A percentage is null where the mean size is within the margin. Agreement between methods doesn't show that they're right.", "quantities": [{"quantity": "the barrier from the lowest earlier minimum on the surface to the saddle, in eV", "methods_and_checks": ["Plane-wave PAW DFT on slabs in VASP 6.6.1, with no zero-point terms. A learned potential proposed the structures, r²SCAN+rVV10 converged them, and any other method is a single point on those. This sort of step hasn't been checked against measurements. Where 17 of our saddles' energies from the gas were set against experiments, mostly for small molecules on silicon and metals, r²SCAN+rVV10 was off by 0.38 eV on average (70% of their mean size), and too low in 16. On the same structures the error was 0.30 eV (55%) in rev-vdW-DF2, 0.28 eV (51%) in RPBE. These checks, and any counts of repeated searches, are from calculations in our DFT code, another code. On our DFT code's structures for 81 cases, VASP's barriers and energies differed from that code's by a mean 0.016 eV in r²SCAN+rVV10 (1.4% of their mean size), by 0.009 eV or less in HSE06-D3(BJ) and RPBE (under 1%), and by 0.031 eV in rev-vdW-DF2 (3%). In the 38 quickest of 64 cases that were repeated whole, r²SCAN+rVV10's values differed by a median 0.013 eV (1%). But three of those searches ended with another path or site, and had values up to fourfold, or 1.5 eV, apart. RPBE has no dispersion term, so can put a state that dispersion binds, as it does a large adsorbed molecule, far too high. The methods' agreement is therefore also counted without it."], "members": [{"member": "AsH₂C(CH₃)₃(g) + CH₃* → AsHC(CH₃)₃* + CH₄(g)", "note": "Its own record lists a doubt. It counts from the gas bound at another site.", "r²SCAN+rVV10": 1.84, "HSE06-D3(BJ)": 1.95, "rev-vdW-DF2": 1.77, "RPBE": 1.68}, {"member": "AsH₂C(CH₃)₃(g) + Cl* → AsHC(CH₃)₃* + HCl(g)", "note": "Its own record lists a doubt. It counts from the gas bound at another site.", "r²SCAN+rVV10": 1.12, "HSE06-D3(BJ)": 1.17, "rev-vdW-DF2": 1.01, "RPBE": 1.04}, {"member": "AsH₃(g) + Cl* → AsH₂* + HCl(g)", "note": "Its own record lists a doubt. It counts from the gas bound at another site.", "r²SCAN+rVV10": 1.21, "HSE06-D3(BJ)": 1.27, "rev-vdW-DF2": 1.06, "RPBE": 1.0}, {"member": "H₂(g) + Cl* → H* + HCl(g)", "r²SCAN+rVV10": 1.16, "HSE06-D3(BJ)": 1.19, "rev-vdW-DF2": 1.16, "RPBE": 1.43}, {"member": "PH₃(g) + Cl* → PH₂* + HCl(g)", "note": "Its own record lists a doubt. It counts from the gas bound at another site.", "r²SCAN+rVV10": 1.27, "HSE06-D3(BJ)": 1.27, "rev-vdW-DF2": 1.18, "RPBE": 1.22}], "agreement": {"margin": 0.03, "all methods but RPBE": {"on_each_member's_sign": {"agree": 5, "disagree": 0}, "on_each_pair's_order": {"agree": 6, "disagree": 1, "too_close_to_tell": 3}}, "all methods": {"on_each_member's_sign": {"agree": 5, "disagree": 0}, "on_each_pair's_order": {"agree": 5, "disagree": 3, "too_close_to_tell": 2}}, "HSE06-D3(BJ) against r²SCAN+rVV10": {"on_each_member's_sign": {"agree": 5, "disagree": 0}, "on_each_pair's_order": {"agree": 8, "disagree": 0, "too_close_to_tell": 2}, "mean_difference": 0.05, "mean_absolute_difference_as_percent_of_the_mean_size": 3.8, "mean_absolute_difference_in_changes_between_members_as_percent_of_their_mean_size": 16.1}, "rev-vdW-DF2 against r²SCAN+rVV10": {"on_each_member's_sign": {"agree": 5, "disagree": 0}, "on_each_pair's_order": {"agree": 8, "disagree": 1, "too_close_to_tell": 1}, "mean_difference": -0.084, "mean_absolute_difference_as_percent_of_the_mean_size": 6.4, "mean_absolute_difference_in_changes_between_members_as_percent_of_their_mean_size": 21.9}, "RPBE against r²SCAN+rVV10": {"on_each_member's_sign": {"agree": 5, "disagree": 0}, "on_each_pair's_order": {"agree": 7, "disagree": 3}, "mean_difference": -0.046, "mean_absolute_difference_as_percent_of_the_mean_size": 11.7, "mean_absolute_difference_in_changes_between_members_as_percent_of_their_mean_size": 69.0}}}, {"quantity": "the largest rise on the whole way from the reactants to the products, any desorption included, in eV", "methods_and_checks": ["Plane-wave PAW DFT on slabs in VASP 6.6.1, with no zero-point terms. A learned potential proposed the structures, r²SCAN+rVV10 converged them, and any other method is a single point on those. This sort of step hasn't been checked against measurements. Where 17 of our saddles' energies from the gas were set against experiments, mostly for small molecules on silicon and metals, r²SCAN+rVV10 was off by 0.38 eV on average (70% of their mean size), and too low in 16. On the same structures the error was 0.30 eV (55%) in rev-vdW-DF2, 0.28 eV (51%) in RPBE. These checks, and any counts of repeated searches, are from calculations in our DFT code, another code. On our DFT code's structures for 81 cases, VASP's barriers and energies differed from that code's by a mean 0.016 eV in r²SCAN+rVV10 (1.4% of their mean size), by 0.009 eV or less in HSE06-D3(BJ) and RPBE (under 1%), and by 0.031 eV in rev-vdW-DF2 (3%). In the 38 quickest of 64 cases that were repeated whole, r²SCAN+rVV10's values differed by a median 0.013 eV (1%). But three of those searches ended with another path or site, and had values up to fourfold, or 1.5 eV, apart. RPBE has no dispersion term, so can put a state that dispersion binds, as it does a large adsorbed molecule, far too high. The methods' agreement is therefore also counted without it."], "members": [{"member": "AsH₂C(CH₃)₃(g) + CH₃* → AsHC(CH₃)₃* + CH₄(g)", "note": "Its own record lists a doubt. It counts from the gas bound at another site.", "r²SCAN+rVV10": 1.84, "HSE06-D3(BJ)": 1.95, "rev-vdW-DF2": 1.77, "RPBE": 1.68}, {"member": "AsH₂C(CH₃)₃(g) + Cl* → AsHC(CH₃)₃* + HCl(g)", "note": "Its own record lists a doubt. It counts from the gas bound at another site.", "r²SCAN+rVV10": 1.36, "HSE06-D3(BJ)": 1.39, "rev-vdW-DF2": 1.24, "RPBE": 1.16}, {"member": "AsH₃(g) + Cl* → AsH₂* + HCl(g)", "note": "Its own record lists a doubt. It counts from the gas bound at another site.", "r²SCAN+rVV10": 1.49, "HSE06-D3(BJ)": 1.57, "rev-vdW-DF2": 1.26, "RPBE": 1.0}, {"member": "H₂(g) + Cl* → H* + HCl(g)", "r²SCAN+rVV10": 1.16, "HSE06-D3(BJ)": 1.19, "rev-vdW-DF2": 1.16, "RPBE": 1.43}, {"member": "PH₃(g) + Cl* → PH₂* + HCl(g)", "note": "Its own record lists a doubt. It counts from the gas bound at another site.", "r²SCAN+rVV10": 1.41, "HSE06-D3(BJ)": 1.39, "rev-vdW-DF2": 1.29, "RPBE": 1.22}], "agreement": {"margin": 0.03, "all methods but RPBE": {"on_each_member's_sign": {"agree": 5, "disagree": 0}, "on_each_pair's_order": {"agree": 7, "disagree": 0, "too_close_to_tell": 3}}, "all methods": {"on_each_member's_sign": {"agree": 5, "disagree": 0}, "on_each_pair's_order": {"agree": 4, "disagree": 5, "too_close_to_tell": 1}}, "HSE06-D3(BJ) against r²SCAN+rVV10": {"on_each_member's_sign": {"agree": 5, "disagree": 0}, "on_each_pair's_order": {"agree": 9, "disagree": 0, "too_close_to_tell": 1}, "mean_difference": 0.046, "mean_absolute_difference_as_percent_of_the_mean_size": 3.7, "mean_absolute_difference_in_changes_between_members_as_percent_of_their_mean_size": 20.8}, "rev-vdW-DF2 against r²SCAN+rVV10": {"on_each_member's_sign": {"agree": 5, "disagree": 0}, "on_each_pair's_order": {"agree": 8, "disagree": 0, "too_close_to_tell": 2}, "mean_difference": -0.108, "mean_absolute_difference_as_percent_of_the_mean_size": 7.4, "mean_absolute_difference_in_changes_between_members_as_percent_of_their_mean_size": 34.2}, "RPBE against r²SCAN+rVV10": {"on_each_member's_sign": {"agree": 5, "disagree": 0}, "on_each_pair's_order": {"agree": 5, "disagree": 5}, "mean_difference": -0.154, "mean_absolute_difference_as_percent_of_the_mean_size": 18.0, "mean_absolute_difference_in_changes_between_members_as_percent_of_their_mean_size": 104.7}}}, {"quantity": "the saddle's energy from the gas, in eV", "methods_and_checks": ["Plane-wave PAW DFT on slabs in VASP 6.6.1, with no zero-point terms. A learned potential proposed the structures, r²SCAN+rVV10 converged them, and any other method is a single point on those. This sort of step hasn't been checked against measurements. Where 17 of our saddles' energies from the gas were set against experiments, mostly for small molecules on silicon and metals, r²SCAN+rVV10 was off by 0.38 eV on average (70% of their mean size), and too low in 16. On the same structures the error was 0.30 eV (55%) in rev-vdW-DF2, 0.28 eV (51%) in RPBE. These checks, and any counts of repeated searches, are from calculations in our DFT code, another code. On our DFT code's structures for 81 cases, VASP's barriers and energies differed from that code's by a mean 0.016 eV in r²SCAN+rVV10 (1.4% of their mean size), by 0.009 eV or less in HSE06-D3(BJ) and RPBE (under 1%), and by 0.031 eV in rev-vdW-DF2 (3%). In the 38 quickest of 64 cases that were repeated whole, r²SCAN+rVV10's values differed by a median 0.013 eV (1%). But three of those searches ended with another path or site, and had values up to fourfold, or 1.5 eV, apart. RPBE has no dispersion term, so can put a state that dispersion binds, as it does a large adsorbed molecule, far too high. The methods' agreement is therefore also counted without it."], "members": [{"member": "AsH₂C(CH₃)₃(g) + CH₃* → AsHC(CH₃)₃* + CH₄(g)", "note": "Its own record lists a doubt.", "r²SCAN+rVV10": 0.82, "HSE06-D3(BJ)": 0.75, "rev-vdW-DF2": 0.91, "RPBE": 1.62}, {"member": "AsH₂C(CH₃)₃(g) + Cl* → AsHC(CH₃)₃* + HCl(g)", "note": "Its own record lists a doubt.", "r²SCAN+rVV10": 0.03, "HSE06-D3(BJ)": -0.1, "rev-vdW-DF2": 0.1, "RPBE": 0.94}, {"member": "AsH₃(g) + Cl* → AsH₂* + HCl(g)", "note": "Its own record lists a doubt.", "r²SCAN+rVV10": 0.35, "HSE06-D3(BJ)": 0.26, "rev-vdW-DF2": 0.43, "RPBE": 0.9}, {"member": "H₂(g) + Cl* → H* + HCl(g)", "r²SCAN+rVV10": 1.11, "HSE06-D3(BJ)": 1.12, "rev-vdW-DF2": 1.11, "RPBE": 1.44}, {"member": "PH₃(g) + Cl* → PH₂* + HCl(g)", "note": "Its own record lists a doubt.", "r²SCAN+rVV10": 0.52, "HSE06-D3(BJ)": 0.43, "rev-vdW-DF2": 0.55, "RPBE": 1.01}], "agreement": {"margin": 0.03, "all methods but RPBE": {"on_each_member's_sign": {"agree": 4, "disagree": 1}, "on_each_pair's_order": {"agree": 10, "disagree": 0}}, "all methods": {"on_each_member's_sign": {"agree": 4, "disagree": 1}, "on_each_pair's_order": {"agree": 8, "disagree": 2}}, "HSE06-D3(BJ) against r²SCAN+rVV10": {"on_each_member's_sign": {"agree": 4, "disagree": 0, "too_close_to_tell": 1}, "on_each_pair's_order": {"agree": 10, "disagree": 0}, "mean_difference": -0.074, "mean_absolute_difference_as_percent_of_the_mean_size": 13.8, "mean_absolute_difference_in_changes_between_members_as_percent_of_their_mean_size": 11.4}, "rev-vdW-DF2 against r²SCAN+rVV10": {"on_each_member's_sign": {"agree": 4, "disagree": 0, "too_close_to_tell": 1}, "on_each_pair's_order": {"agree": 10, "disagree": 0}, "mean_difference": 0.054, "mean_absolute_difference_as_percent_of_the_mean_size": 9.5, "mean_absolute_difference_in_changes_between_members_as_percent_of_their_mean_size": 8.7}, "RPBE against r²SCAN+rVV10": {"on_each_member's_sign": {"agree": 4, "disagree": 0, "too_close_to_tell": 1}, "on_each_pair's_order": {"agree": 8, "disagree": 2}, "mean_difference": 0.616, "mean_absolute_difference_as_percent_of_the_mean_size": 108.8, "mean_absolute_difference_in_changes_between_members_as_percent_of_their_mean_size": 55.9}}}, {"quantity": "the adsorption energy, in eV", "methods_and_checks": ["Plane-wave PAW DFT on slabs in VASP 6.6.1, with no zero-point terms. A learned potential proposed the structures, r²SCAN+rVV10 converged them, and any other method is a single point on those. This sort of step hasn't been checked against measurements. Where 17 of our saddles' energies from the gas were set against experiments, mostly for small molecules on silicon and metals, r²SCAN+rVV10 was off by 0.38 eV on average (70% of their mean size), and too low in 16. On the same structures the error was 0.30 eV (55%) in rev-vdW-DF2, 0.28 eV (51%) in RPBE. These checks, and any counts of repeated searches, are from calculations in our DFT code, another code. On our DFT code's structures for 81 cases, VASP's barriers and energies differed from that code's by a mean 0.016 eV in r²SCAN+rVV10 (1.4% of their mean size), by 0.009 eV or less in HSE06-D3(BJ) and RPBE (under 1%), and by 0.031 eV in rev-vdW-DF2 (3%). In the 38 quickest of 64 cases that were repeated whole, r²SCAN+rVV10's values differed by a median 0.013 eV (1%). But three of those searches ended with another path or site, and had values up to fourfold, or 1.5 eV, apart. RPBE has no dispersion term, so can put a state that dispersion binds, as it does a large adsorbed molecule, far too high. The methods' agreement is therefore also counted without it."], "members": [{"member": "AsH₂C(CH₃)₃(g) + CH₃* → AsHC(CH₃)₃* + CH₄(g)", "note": "Its own record lists a doubt.", "r²SCAN+rVV10": -1.02, "HSE06-D3(BJ)": -1.2, "rev-vdW-DF2": -0.86, "RPBE": -0.06}, {"member": "AsH₂C(CH₃)₃(g) + Cl* → AsHC(CH₃)₃* + HCl(g)", "note": "Its own record lists a doubt.", "r²SCAN+rVV10": -1.09, "HSE06-D3(BJ)": -1.27, "rev-vdW-DF2": -0.91, "RPBE": -0.1}, {"member": "AsH₃(g) + Cl* → AsH₂* + HCl(g)", "note": "Its own record lists a doubt. In its adsorbed state a bond of the surface's own has already changed. Its adsorbed state lies past the path's highest saddle, and isn't the one in which the gas first binds.", "r²SCAN+rVV10": -0.94, "HSE06-D3(BJ)": -1.1, "rev-vdW-DF2": -0.73, "RPBE": -0.21}, {"member": "H₂(g) + Cl* → H* + HCl(g)", "r²SCAN+rVV10": -0.04, "HSE06-D3(BJ)": -0.07, "rev-vdW-DF2": -0.04, "RPBE": 0.01}, {"member": "PH₃(g) + Cl* → PH₂* + HCl(g)", "note": "Its own record lists a doubt.", "r²SCAN+rVV10": -0.75, "HSE06-D3(BJ)": -0.84, "rev-vdW-DF2": -0.63, "RPBE": -0.21}], "agreement": {"margin": 0.03, "all methods but RPBE": {"on_each_member's_sign": {"agree": 5, "disagree": 0}, "on_each_pair's_order": {"agree": 10, "disagree": 0}}, "all methods": {"on_each_member's_sign": {"agree": 4, "disagree": 0, "too_close_to_tell": 1}, "on_each_pair's_order": {"agree": 5, "disagree": 4, "too_close_to_tell": 1}}, "HSE06-D3(BJ) against r²SCAN+rVV10": {"on_each_member's_sign": {"agree": 5, "disagree": 0}, "on_each_pair's_order": {"agree": 10, "disagree": 0}, "mean_difference": -0.128, "mean_absolute_difference_as_percent_of_the_mean_size": 16.7, "mean_absolute_difference_in_changes_between_members_as_percent_of_their_mean_size": 16.5}, "rev-vdW-DF2 against r²SCAN+rVV10": {"on_each_member's_sign": {"agree": 5, "disagree": 0}, "on_each_pair's_order": {"agree": 10, "disagree": 0}, "mean_difference": 0.134, "mean_absolute_difference_as_percent_of_the_mean_size": 17.4, "mean_absolute_difference_in_changes_between_members_as_percent_of_their_mean_size": 20.3}, "RPBE against r²SCAN+rVV10": {"on_each_member's_sign": {"agree": 4, "disagree": 0, "too_close_to_tell": 1}, "on_each_pair's_order": {"agree": 5, "disagree": 4, "too_close_to_tell": 1}, "mean_difference": 0.654, "mean_absolute_difference_as_percent_of_the_mean_size": 85.2, "mean_absolute_difference_in_changes_between_members_as_percent_of_their_mean_size": 97.0}}}, {"quantity": "the reaction energy, in eV", "methods_and_checks": ["Plane-wave PAW DFT on slabs in VASP 6.6.1, with no zero-point terms. A learned potential proposed the structures, r²SCAN+rVV10 converged them, and any other method is a single point on those. This sort of step hasn't been checked against measurements. Where 17 of our saddles' energies from the gas were set against experiments, mostly for small molecules on silicon and metals, r²SCAN+rVV10 was off by 0.38 eV on average (70% of their mean size), and too low in 16. On the same structures the error was 0.30 eV (55%) in rev-vdW-DF2, 0.28 eV (51%) in RPBE. These checks, and any counts of repeated searches, are from calculations in our DFT code, another code. On our DFT code's structures for 81 cases, VASP's barriers and energies differed from that code's by a mean 0.016 eV in r²SCAN+rVV10 (1.4% of their mean size), by 0.009 eV or less in HSE06-D3(BJ) and RPBE (under 1%), and by 0.031 eV in rev-vdW-DF2 (3%). In the 38 quickest of 64 cases that were repeated whole, r²SCAN+rVV10's values differed by a median 0.013 eV (1%). But three of those searches ended with another path or site, and had values up to fourfold, or 1.5 eV, apart. RPBE has no dispersion term, so can put a state that dispersion binds, as it does a large adsorbed molecule, far too high. The methods' agreement is therefore also counted without it."], "members": [{"member": "AsH₂C(CH₃)₃(g) + CH₃* → AsHC(CH₃)₃* + CH₄(g)", "note": "Its own record lists a doubt.", "r²SCAN+rVV10": -1.25, "HSE06-D3(BJ)": -1.37, "rev-vdW-DF2": -1.12, "RPBE": -0.41}, {"member": "AsH₂C(CH₃)₃(g) + Cl* → AsHC(CH₃)₃* + HCl(g)", "note": "Its own record lists a doubt.", "r²SCAN+rVV10": 0.28, "HSE06-D3(BJ)": 0.13, "rev-vdW-DF2": 0.34, "RPBE": 1.06}, {"member": "AsH₃(g) + Cl* → AsH₂* + HCl(g)", "note": "Its own record lists a doubt.", "r²SCAN+rVV10": 0.56, "HSE06-D3(BJ)": 0.47, "rev-vdW-DF2": 0.53, "RPBE": 0.54}, {"member": "H₂(g) + Cl* → H* + HCl(g)", "r²SCAN+rVV10": 1.13, "HSE06-D3(BJ)": 1.09, "rev-vdW-DF2": 1.1, "RPBE": 0.96}, {"member": "PH₃(g) + Cl* → PH₂* + HCl(g)", "note": "Its own record lists a doubt.", "r²SCAN+rVV10": 0.65, "HSE06-D3(BJ)": 0.55, "rev-vdW-DF2": 0.66, "RPBE": 0.81}], "agreement": {"margin": 0.03, "all methods but RPBE": {"on_each_member's_sign": {"agree": 5, "disagree": 0}, "on_each_pair's_order": {"agree": 10, "disagree": 0}}, "all methods": {"on_each_member's_sign": {"agree": 5, "disagree": 0}, "on_each_pair's_order": {"agree": 7, "disagree": 3}}, "HSE06-D3(BJ) against r²SCAN+rVV10": {"on_each_member's_sign": {"agree": 5, "disagree": 0}, "on_each_pair's_order": {"agree": 10, "disagree": 0}, "mean_difference": -0.1, "mean_absolute_difference_as_percent_of_the_mean_size": 12.9, "mean_absolute_difference_in_changes_between_members_as_percent_of_their_mean_size": 4.9}, "rev-vdW-DF2 against r²SCAN+rVV10": {"on_each_member's_sign": {"agree": 5, "disagree": 0}, "on_each_pair's_order": {"agree": 10, "disagree": 0}, "mean_difference": 0.028, "mean_absolute_difference_as_percent_of_the_mean_size": 6.7, "mean_absolute_difference_in_changes_between_members_as_percent_of_their_mean_size": 8.0}, "RPBE against r²SCAN+rVV10": {"on_each_member's_sign": {"agree": 5, "disagree": 0}, "on_each_pair's_order": {"agree": 7, "disagree": 3}, "mean_difference": 0.318, "mean_absolute_difference_as_percent_of_the_mean_size": 50.9, "mean_absolute_difference_in_changes_between_members_as_percent_of_their_mean_size": 55.0}}}]}